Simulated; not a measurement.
{"title": "A matched pair for the selective deposition of Ru: Ru(PhEt)(Et-chd), with AcOH as the inhibitor, on TiN(100) and on SiO₂", "precursor": "Ru(PhEt)(Et-chd) [(1-ethyl-1,4-cyclohexadiene)(ethylbenzene)ruthenium]", "inhibitor": "AcOH [acetic acid]", "co-reactant": "H₂ [hydrogen]", "series": ["Selective deposition: each precursor, after AcOH [acetic acid], on two surfaces. The first is bare TiN(100), and the second is amorphous SiO₂ with 4.1 OH per nm²", "Selective deposition: Ru(PhEt)(Et-chd) [(1-ethyl-1,4-cyclohexadiene)(ethylbenzene)ruthenium], after each inhibitor, on two surfaces. The first is bare TiN(100), and the second is amorphous SiO₂ with 4.1 OH per nm²"], "method": "Plane-wave PAW DFT, on periodic slabs. Learned potentials quenched any glass and proposed the poses and paths, and r²SCAN+rVV10 refined the lowest, so it gives the structures, bond lengths and charges. The other functionals' energies are single points on those structures, with hybrids only where the slab has a gap. A lower pose or path may exist, and only a few sorts of first reaction were searched. On a layer those were up to three sorts at what is left of the surface, and one attack on the inhibitor.", "known_errors": "Such calculations failed our test of whether they predict a measured selectivity. A kinetic rule, which we fixed beforehand, turned their energies into a call of growth on one surface, on the other, or with no selectivity. It was right for 22 of 50 published cases (44%), where always saying “no selectivity” is right for 25. Of the 25 selective cases it got 6 and had 3 backwards, and it called 9 of the other 25 selective. Where all the functionals agreed it was right for 19 of 38. On 24 further cases it got 11, as does that same guess. This tests the slabs, the energies and that rule together, and says nothing of any one energy's accuracy. The simpler comparisons of rates that are given here weren't tested themselves, and neither they nor the methods' agreement should be read as a forecast of whether or where a film grows. Each surface is one small, ideal patch, which is taken to stay as it is. A rate is that of the most reactive site that was found, however scarce, so a face with few such sites can seem as reactive as one with many. Steps, grain boundaries, dirt, later reactions, the precursor's decomposition in the gas and the growth of nuclei are left out, so a ratio of first steps' rates isn't a film's selectivity. This method's transition states missed our check against measurements: r²SCAN+rVV10 put 18 of 19, mostly of small molecules on silicon and metals, lower against the gas than experiments do, and was off by 0.38 eV on average (76% of their mean size, or 3.7 decades in a rate at 250 °C), and rev-vdW-DF2 by 0.30 eV (59%). A second check judged r²SCAN+rVV10's mean errors by pass marks that we fixed beforehand. Its measurements are mostly of small molecules, and its desorptions mostly of weakly bound ones, near 200 K. The 55 free-energy barriers to desorption from metals were 22% off, mostly too high, which passes, but is no better than guessing one value for all (rev-vdW-DF2 was 30% off, mostly too low, and misses). Without Au and Ag r²SCAN+rVV10's error is 32%, which would miss. The 31 on bare oxides and graphite were 18% off, which passes (rev-vdW-DF2 was 29% off, and misses). The 20 prefactors of desorption were 1.5 decades off, mostly too high, which only just passes, but is no better than guessing one value for all. The 16 free-energy barriers to a first reaction on metals were 26% off, mostly too low, which misses (rev-vdW-DF2 was 26% off, mostly too low, and misses). The 14 free-energy barriers to a layer's decomposition on metals were 51% off, mostly too high, which misses, and is no better than guessing one value for all (rev-vdW-DF2 was 50% off, and misses). The worst was four times too high, in a perfect layer that left its fragments no free site, and 3 more layers gave no value. The 10 chances that a precursor reacts at a collision were 4.2 decades off, too high in 8, which misses, and is no better than guessing one value for all (rev-vdW-DF2 was 4.0 decades off, too high in 8, and misses). About half of those references are our estimates from the dose that saturates a face, whereas the calculation is for its best site. The 12 chances that H₂ or CH₄ reacts at a collision with a metal were 1.6 decades off, too high in 12, which passes (rev-vdW-DF2 was 1.0 decades off, too high in 10, and passes). The 43 full layers' densities were 27% off, which misses. On metals the outcome was right for 42 of 43 molecules that react on heating, and 18 of 27 that leave whole, which misses. Another 5 of its slowest cases hadn't ended. No rate was checked for a precursor of Mo, Ru or Hf, on a native oxide, or for any precursor on a layer. The SiO₂ slab isn't in its lowest form. The values here count from the slab as it was prepared, unless they say otherwise.", "definitions": "Energies are electronic ones, in eV, with no zero-point term. A binding energy, a top and a reaction energy count from the surface and the molecule apart, and are negative where they lie lower. A reaction's top is its highest saddle, or what stands in for one, and its products may lie higher still. Its barrier is that top above the whole molecule's bound state, as it's given. No barrier was searched between that state and the gas or a path's start, so the desorption barrier is taken as the binding's size. A reaction's values are those of the site where its path was followed, and its product may lie lower at another. A table of the fastest reaction's rates takes each method's own fastest at each temperature. But on a layer each reaction's way in from the gas was followed too, and gives the top where it's the harder step. A layer's loss counts from the intact layer, with any co-reactant apart. It's that of one of the better-held molecules, so a weaker one may go sooner, and the last ones later. A method that has no value for it is given r²SCAN+rVV10's in the fates. Those and the uptakes are a freshly dosed layer's, before any co-reactant. A star marks what is bound to the surface, and ·H a molecule or ligand that has taken up a hydrogen.", "rates": {"about": "Rates are by transition-state theory, from each named method's energies on r²SCAN+rVV10's structures, with a value for each temperature. The spread is the range of the methods' logarithms. rev-vdW-DF2 and optB88-vdW are close kin, so their agreement shows little. Gases are ideal, with their translation, rigid rotation, symmetry number and spin. Calculated vibrations are r²SCAN+rVV10's harmonic ones, of the whole molecule and of the surface's light atoms that it engages. A small imaginary one counts as real, and any under 50 cm⁻¹ is raised to that. Estimated vibrations come from a rule of ours, which turns a gas's rigid motions into soft vibrations and is fitted to calculated ones, so their prefactors are only typical ones. On 919 calculated states, most of them outside that fit, it misses the free energy's thermal part by 12% on average (about 13-fold in a rate at 280 °C), and by far more with bulky ligands, so it's shifted to match a like calculated state where there is one. For a bulky precursor that is bonded or reacting on an insulator's layer, that shift instead comes from fits of ours to how tightly its structure is held, made on about 4,000 calculated states. With each face left out in turn, they miss those states' thermal part by 5% on average (about threefold in a rate at 250 °C). They're less sure in the most crowded states, and at a top that is no saddle. On a conductor's layer the same fits are used, and are less sure, since they were made on insulators. They're corrected there by half of their mean miss on the clean face, for that precursor or else for others. Every site is taken to cover 0.2 nm², to match the calculated one, to ignore its neighbours and to trap each molecule that strikes it while it's empty. Desorption follows from that by detailed balance. “At once” marks a constant over kT/h, about 10¹³ s⁻¹, where this theory fails and no spread is given. A reaction's rate is how fast an unreacted site is converted for good, if that were its only reaction. A product can fall back until its by-product leaves, or until a further step uses it up, which is assumed to take a second. Only the time that a site spends unreacted is counted, so a rate can exceed that step's. A layer's group that leaves as a molecule counts as lost only once it's in the gas. An H atom that splits off an arriving molecule on a metal is assumed not to return. The rate includes the wait for a molecule, so it can't exceed the collisions, and methods that all reach that limit may still differ on the barrier. Tunnelling, other conformers and a weakly bound molecule's free gliding are left out, so the spread isn't the whole error. These are single steps on an ideal face, and not rates of growth.", "celsius": [150, 250, 350], "pressures_Pa": {"precursor": 10, "inhibitor": 100, "co-reactant": 100}}, "surfaces": {"TiN(100)": {"is": "bare TiN(100)", "work_function_eV": {"r²SCAN+rVV10": 2.79}}, "SiO₂": {"is": "amorphous SiO₂ with 4.1 OH per nm²", "note": "This is one patch of 1.5 nm² of one glass, whose sites differ from each other and from other patches'. It has strained small rings, and hollows about 5 Å deep.", "its_form_here": "These are the values of another form of the surface, 0.02 eV below the prepared one in r²SCAN+rVV10, to which it relaxed once a molecule was taken off.", "slab's_band_edges_from_the_vacuum_eV": {"r²SCAN+rVV10": {"highest_filled": -7.92, "lowest_empty": -1.73}, "HSE06-D3(BJ)": {"highest_filled": -8.86, "lowest_empty": -1.54}}}}, "precursor_on_the_clean_surfaces": {"TiN(100)": {"doubts": ["Some of these results are doubtful; see the notes after them."], "whole_molecule": {"shortest_distances_Å": {"its H to the face's Ti": 2.38}, "its_most_stretched_bond": "Ru–C, by 4%", "bader_charge_of_the_bound_molecule_e": -0.11, "binding_energy_eV": {"r²SCAN+rVV10": -1.24, "rev-vdW-DF2": -1.01, "optB88-vdW": -1.31, "spread": "0.30 eV (24%)"}, "vibrations": "calculated", "desorption": {"log10_prefactor_per_second_at_250_C": 18.2, "log10_rate_constant_per_second": {"r²SCAN+rVV10": [4.2, 6.9, 8.7], "rev-vdW-DF2": [7.0, 9.2, 10.6], "optB88-vdW": [3.4, 6.2, 8.1], "spread": [3.6, 3.0, 2.5]}}}, "fastest_reaction_by_r²SCAN+rVV10_at_250_C": {"equation": "Ru(PhEt)(Et-chd) → Ru(PhEt)* + Et-chd*", "doubts": ["Some of these results are doubtful; see the notes after them."], "sort": "scission of its Ru–Et-chd bond", "lengths_at_its_top_Å": {"Ru–C, parting": 2.12}, "bader_charge_of_the_gas's_atoms_at_its_end_e": -0.46, "reaction_energy_eV": {"r²SCAN+rVV10": -2.43, "rev-vdW-DF2": -2.07, "optB88-vdW": -2.49, "spread": "0.42 eV (17%)"}, "vibrations": "calculated", "log10_prefactor_per_second_at_250_C": 13.0, "notes_on_the_results": {"doubts": ["Another proposed path, which might be lower, came to nothing in DFT.", "Its saddle is very loose, or another motion's.", "On its path the molecule comes near its periodic image, so the values include that contact.", "Its reaction energy is that of a lower form of the product, to which no way was calculated."]}}, "other_reactions": [{"equation": "Ru(PhEt)(Et-chd) → Ru(Et-chd)* + PhEt*", "notes_on_the_results": {"doubts": ["No path was found."]}}], "notes_on_the_results": {"doubts": ["The bound molecule comes within 2.4 Å of its periodic image, so its energy includes that contact.", "The lowest pose, at -1.90 eV in r²SCAN+rVV10, has one of the molecule's own bonds open. It isn't taken as the bound molecule, as a reaction's path opens such a bond on its way. That can be easy, and a molecule that settles in that pose is held more firmly, and may face higher barriers, than is given.", "No result was reached for scission of its Ru–PhEt bond, which might be fast."]}}}, "inhibitor_on_the_clean_surfaces": {"TiN(100)": {"doubts": ["Some of these results are doubtful; see the notes after them."], "whole_molecule": {"shortest_distances_Å": {"its O to the face's Ti": 2.17, "its H to the face's N": 1.56}, "its_most_stretched_bond": "O–H, by 9%", "bader_charge_of_the_bound_molecule_e": -0.11, "binding_energy_eV": {"r²SCAN+rVV10": -1.21, "rev-vdW-DF2": -1.04, "optB88-vdW": -1.12, "spread": "0.17 eV (14%)"}, "vibrations": "calculated", "desorption": {"log10_prefactor_per_second_at_250_C": 17.2, "log10_rate_constant_per_second": {"r²SCAN+rVV10": [3.3, 5.9, 7.7], "rev-vdW-DF2": [5.2, 7.5, 9.1], "optB88-vdW": [4.4, 6.8, 8.5], "spread": [1.9, 1.6, 1.4]}}}, "fastest_reaction_by_r²SCAN+rVV10_at_250_C": {"equation": "AcOH → OAc* + H*, by O–H scission, with the H going to the face's N", "sort": "scission of its O–H bond at the face's N", "lengths_at_its_top_Å": {"O–H, parting": 1.17, "H–N, forming": 1.35}, "bader_charge_of_the_gas's_atoms_at_its_end_e": -0.4, "reaction_energy_eV": {"r²SCAN+rVV10": -1.87, "rev-vdW-DF2": -1.57, "optB88-vdW": -1.7, "spread": "0.30 eV (16%)"}, "vibrations": "calculated"}, "notes_on_the_results": {"doubts": ["The program warned of the electronic state or energy of the bound molecule (density in vacuum)."]}}, "SiO₂": {"cell": "1.45 nm², 101 atoms before the gas, 1×1 k-points and 540 eV", "whole_molecule": {"shortest_distances_Å": {"its O to the face's H": 1.74, "its H to the face's O": 1.82}, "bader_charge_of_the_bound_molecule_e": 0.03, "binding_energy_eV": {"r²SCAN+rVV10": -1.1, "rev-vdW-DF2": -1.05, "optB88-vdW": -1.18, "HSE06-D3(BJ)": -1.12, "ωB97M-V": -1.06, "spread": "0.13 eV (12%)"}, "vibrations": "calculated", "desorption": {"log10_prefactor_per_second_at_250_C": 17.8, "log10_rate_constant_per_second": {"r²SCAN+rVV10": [5.9, 8.2, 9.7], "rev-vdW-DF2": [6.5, 8.7, 10.1], "optB88-vdW": [4.9, 7.4, 9.0], "HSE06-D3(BJ)": [5.7, 8.0, 9.6], "ωB97M-V": [6.4, 8.6, 10.0], "spread": [1.6, 1.3, 1.1]}}}, "fastest_reaction_by_r²SCAN+rVV10_at_250_C": {"equation": "OH* + AcOH → OAc* + H₂O", "sort": "condensation of its O–H with the face's O–H group", "lengths_at_its_top_Å": {"O–H, parting": 1.17, "Si–O, parting": 1.78, "H–O, forming": 1.22, "Si–O, forming": 1.84}, "reaction_energy_with_the_by_product_in_the_gas_eV": {"r²SCAN+rVV10": 0.02, "rev-vdW-DF2": 0.08, "optB88-vdW": -0.01, "HSE06-D3(BJ)": 0.03, "ωB97M-V": -0.02, "spread": "0.10 eV"}, "the_same_with_the_product_settled_to_a_lower_form_which_the_rates_do_not_use_eV": {"r²SCAN+rVV10": -0.14, "rev-vdW-DF2": -0.14, "optB88-vdW": -0.2, "HSE06-D3(BJ)": -0.17, "ωB97M-V": -0.16, "spread": "0.06 eV (43%)"}, "desorption_barrier_of_the_by_product_eV": {"r²SCAN+rVV10": 0.55, "rev-vdW-DF2": 0.53, "optB88-vdW": 0.59, "HSE06-D3(BJ)": 0.54, "ωB97M-V": 0.48, "spread": "0.11 eV (20%)"}, "vibrations": "calculated", "log10_prefactor_per_second_at_250_C": 12.2}, "other_reactions": [{"equation": "AcOH → OAc* + H*, by O–H scission, opening one of the face's Si–O bonds", "doubts": ["Its top is the highest structure on the lowest way through all that DFT's search calculated, and may be no true saddle.", "Some of these results are doubtful; see the notes after them."], "r²SCAN+rVV10": {"reaction_energy_eV": -0.92}, "notes_on_the_results": {"doubts": ["At 250 °C its product mostly falls back.", "Its top has no imaginary vibration among the atoms that were moved, so it's very flat, or needs more of the face to move."]}}]}}, "inhibitor_layers": {"TiN(100)": {"form": "a layer of C₂H₃O₂ from AcOH, held by O–Ti bonds (AcOH → C₂H₃O₂* + ½ H₂)", "molecules_in_the_cell": 10, "molecules_per_nm2": 5.6, "height_Å": 4.5, "bonds_to_the_face": {"O–Ti": {"for_each_molecule": 2.0, "mean_Å": 2.05}}, "share_of_the_face_hidden_from_above": 0.87, "widest_opening_from_above_Å": 1.7, "widest_opening_with_one_missing_Å": 4.1, "energy_of_adding_the_first_eV": {"r²SCAN+rVV10": -2.52, "rev-vdW-DF2": -2.22, "optB88-vdW": -2.38, "spread": "0.30 eV (12%)"}, "loss_by_heat": {"equation": "C₂H₃O₂* → C₂H₃O* + O*", "doubts": ["An acid's layer on a metal may also decompose by C–H scission, which wasn't searched, and so may go far sooner than this.", "Some of these results are doubtful; see the notes after them."], "reaction_energy_eV": {"r²SCAN+rVV10": 1.97, "rev-vdW-DF2": 2.08, "optB88-vdW": 1.93, "spread": "0.15 eV (8%)"}, "vibrations": "calculated and estimated", "log10_rate_of_crossing_its_top_per_molecule_per_second": {"r²SCAN+rVV10": [-13.0, -7.9, -4.5], "rev-vdW-DF2": [-13.8, -8.6, -5.1], "optB88-vdW": [-12.5, -7.6, -4.2], "spread": [1.3, 1.0, 0.9]}, "notes_on_the_results": {"doubts": ["By r²SCAN+rVV10 at 250 °C its product mostly falls back, so its rate of crossing is an upper limit on its decomposing by this path.", "In C₂H₃O₂* → C₂H₃O* + O* nothing was followed to the gas. Its products lie where the path ended, which may be far above their lowest places. So the molecule may decompose nearly as fast as it crosses that top."]}}, "loss_by_H₂": {"equation": "C₂H₃O₂* + H₂ → AcOH + H*", "doubts": ["Some of these results are doubtful; see the notes after them."], "note": "In r²SCAN+rVV10 its top is crossed far faster than this, and the rate is set by the escape of what leaves.", "reaction_energy_with_the_by_product_adsorbed_eV": {"r²SCAN+rVV10": 1.04, "rev-vdW-DF2": 1.06, "optB88-vdW": 1.09, "spread": "0.05 eV (5%)"}, "reaction_energy_with_the_by_product_in_the_gas_eV": {"r²SCAN+rVV10": 2.88, "rev-vdW-DF2": 2.73, "optB88-vdW": 2.93, "spread": "0.20 eV (7%)"}, "vibrations": "calculated", "log10_rate_per_molecule_per_second": {"r²SCAN+rVV10": [-26.1, -19.5, -15.0], "rev-vdW-DF2": [-24.4, -18.1, -13.8], "optB88-vdW": [-26.7, -20.0, -15.4], "spread": [2.3, 1.9, 1.6]}, "notes_on_the_results": {"doubts": ["Another proposed path, which might be lower, came to nothing in DFT.", "Its saddle is very loose, or another motion's."]}}}, "SiO₂": {"form": "a layer of C₂H₃O₂ from AcOH, held by O–Si bonds, in place of some of the face's OH (AcOH + OH* → C₂H₃O₂* + H₂O)", "molecules_in_the_cell": 5, "molecules_per_nm2": 3.4, "height_Å": 2.2, "bonds_to_the_face": {"O–Si": {"for_each_molecule": 1.0, "mean_Å": 1.65}}, "hydrogen_bonds": {"the face's O–H to its O": {"for_each_molecule": 0.2, "mean_Å": 1.73}}, "share_of_the_face_hidden_from_above": 0.6, "widest_opening_from_above_Å": 4.5, "widest_opening_with_one_missing_Å": 7.0, "face's_protons_left_in_the_cell": {"O–H": 1}, "energy_of_adding_the_first_eV": {"r²SCAN+rVV10": -0.14, "rev-vdW-DF2": -0.14, "optB88-vdW": -0.2, "HSE06-D3(BJ)": -0.17, "ωB97M-V": -0.16, "spread": "0.06 eV (43%)"}, "loss_by_heat": {"equation": "C₂H₃O₂* + H* → AcOH", "doubts": ["Some of these results are doubtful; see the notes after them."], "reaction_energy_with_the_by_product_in_the_gas_eV": {"r²SCAN+rVV10": 1.58, "rev-vdW-DF2": 1.35, "optB88-vdW": 1.54, "HSE06-D3(BJ)": 1.57, "ωB97M-V": 1.6, "spread": "0.25 eV (16%)"}, "vibrations": "calculated", "log10_rate_per_molecule_per_second": {"r²SCAN+rVV10": [0.2, 3.3, 5.2], "rev-vdW-DF2": [2.6, 4.8, 6.3], "optB88-vdW": [0.8, 3.9, 5.8], "HSE06-D3(BJ)": [0.0, 2.8, 4.6], "ωB97M-V": [0.0, 3.3, 5.2], "spread": [2.6, 2.0, 1.7]}, "notes_on_the_results": {"doubts": ["The step C₂H₃O₂* + H* → AcOH uses up a cell's 1 remaining acidic H, so by itself it can take at most 1 of its 5 molecules, and only thins the layer.", "The layer is crowded, in that its weakest molecule gains 0.3 eV less than a lone one in r²SCAN+rVV10. Any one molecule's loss can relieve that, so a fast loss may only thin the layer."]}}, "loss_by_H₂": {"equation": "C₂H₃O₂* + H₂ → AcOH + H*", "doubts": ["Some of these results are doubtful; see the notes after them."], "reaction_energy_with_the_by_product_in_the_gas_eV": {"r²SCAN+rVV10": 1.15, "rev-vdW-DF2": 1.04, "optB88-vdW": 1.22, "HSE06-D3(BJ)": 1.04, "ωB97M-V": 1.14, "spread": "0.18 eV (16%)"}, "vibrations": "calculated", "log10_rate_per_molecule_per_second": {"r²SCAN+rVV10": [-16.6, -12.8, -10.3], "rev-vdW-DF2": [-16.5, -12.8, -10.2], "optB88-vdW": [-17.3, -13.4, -10.8], "HSE06-D3(BJ)": [-16.8, -13.0, -10.4], "ωB97M-V": [-18.7, -14.5, -11.7], "spread": [2.2, 1.7, 1.5]}, "notes_on_the_results": {"doubts": ["The layer is crowded, in that its weakest molecule gains 0.3 eV less than a lone one in r²SCAN+rVV10. Any one molecule's loss can relieve that, so a fast loss may only thin the layer."]}}}}, "precursor_on_a_full_layer": {"TiN(100)": {"cell": "1.78 nm², with 230 atoms in the slab and its layer, 2×2 k-points and a cutoff of 540 eV", "not_searched": ["The clean face's reaction Ru(PhEt)(Et-chd) → Ru(Et-chd)* + PhEt* wasn't searched here."], "whole_molecule": {"shortest_distances_Å": {"its H to an inhibitor's H": 2.07}, "height_of_its_Ru_above_the_undisturbed_layer's_highest_heavy_atom_Å": 2.8, "bader_charge_of_the_bound_molecule_e": 0.03, "binding_energy_eV": {"r²SCAN+rVV10": -0.63, "rev-vdW-DF2": -0.46, "optB88-vdW": -0.75, "spread": "0.29 eV (46%)"}, "vibrations": "estimated", "desorption": {"log10_rate_constant_per_second": {"r²SCAN+rVV10": [12.9, "at once", "at once"], "rev-vdW-DF2": ["at once", "at once", "at once"], "optB88-vdW": [11.5, 12.9, "at once"]}}}}, "SiO₂": {"note": "These take the layer as given, though r²SCAN+rVV10 doesn't show it to stay at 150 or 250 or 350 °C.", "cell": "1.45 nm², with 126 atoms in the slab and its layer, 1×1 k-points and a cutoff of 540 eV", "not_searched": ["The clean face's reaction O–H* + Ru(PhEt)(Et-chd) → O–Ru(Et-chd)(PhEt·H)* wasn't searched here."], "whole_molecule": {"shortest_distances_Å": {"its H to an inhibitor's O": 2.5}, "height_of_its_Ru_above_the_undisturbed_layer's_highest_heavy_atom_Å": 0.8, "bader_charge_of_the_bound_molecule_e": 0.02, "binding_energy_eV": {"r²SCAN+rVV10": -0.82, "rev-vdW-DF2": -0.71, "optB88-vdW": -1.08, "HSE06-D3(BJ)": -0.85, "spread": "0.37 eV (45%)"}, "vibrations": "estimated", "desorption": {"log10_prefactor_per_second_at_250_C": 19.1, "log10_rate_constant_per_second": {"r²SCAN+rVV10": [10.6, 12.3, "at once"], "rev-vdW-DF2": [12.0, "at once", "at once"], "optB88-vdW": [7.6, 9.8, 11.3], "HSE06-D3(BJ)": [10.3, 12.0, 13.1], "spread": [4.4, null, null]}}}, "other_reactions": [{"equation": "O–H* + Ru(PhEt)(Et-chd) → O–Ru(PhEt)(Et-chd·H)*", "doubts": ["Some of these results are doubtful; see the notes after them."], "r²SCAN+rVV10": {"reaction_energy_eV": 1.04}, "notes_on_the_results": {"doubts": ["At 250 °C its product mostly falls back.", "Its saddle wasn't followed down to the reactants and the products."]}}]}}, "precursor_on_a_layer_with_one_molecule_missing": {"TiN(100)": {"cell": "1.78 nm², with 223 atoms in the slab and its layer, 2×2 k-points and a cutoff of 540 eV", "not_searched": ["The clean face's reaction Ru(PhEt)(Et-chd) → Ru(Et-chd)* + PhEt* wasn't searched here.", "The products of an attack at a lone pair of the inhibitor's O didn't keep their bonds as DFT relaxed them."], "whole_molecule": {"shortest_distances_Å": {"its H to the face's Ti": 3.02}, "height_of_its_Ru_above_the_undisturbed_layer's_highest_heavy_atom_Å": 1.7, "bader_charge_of_the_bound_molecule_e": 0.01, "binding_energy_eV": {"r²SCAN+rVV10": -1.15, "rev-vdW-DF2": -0.89, "optB88-vdW": -1.33, "spread": "0.44 eV (38%)"}, "vibrations": "estimated", "desorption": {"log10_prefactor_per_second_at_250_C": 19.1, "log10_rate_constant_per_second": {"r²SCAN+rVV10": [6.7, 9.1, 10.7], "rev-vdW-DF2": [9.8, 11.6, 12.8], "optB88-vdW": [4.5, 7.3, 9.2], "spread": [5.3, 4.3, 3.6]}}}}, "SiO₂": {"note": "These take the layer as given, though r²SCAN+rVV10 doesn't show it to stay at 150 or 250 or 350 °C.", "cell": "1.45 nm², with 121 atoms in the slab and its layer, 1×1 k-points and a cutoff of 540 eV", "doubts": ["Some of these results are doubtful; see the notes after them."], "not_searched": ["The clean face's reaction O–H* + Ru(PhEt)(Et-chd) → O–Ru(Et-chd)(PhEt·H)* wasn't searched here."], "whole_molecule": {"shortest_distances_Å": {"its H to the face's Si": 2.8}, "height_of_its_Ru_above_the_undisturbed_layer's_highest_heavy_atom_Å": 0.2, "bader_charge_of_the_bound_molecule_e": 0.03, "binding_energy_eV": {"r²SCAN+rVV10": -0.81, "rev-vdW-DF2": -0.75, "optB88-vdW": -1.16, "HSE06-D3(BJ)": -0.9, "spread": "0.41 eV (51%)"}, "vibrations": "estimated", "desorption": {"log10_prefactor_per_second_at_250_C": 19.1, "log10_rate_constant_per_second": {"r²SCAN+rVV10": [10.8, 12.4, "at once"], "rev-vdW-DF2": [11.5, 13.0, "at once"], "optB88-vdW": [6.6, 9.0, 10.6], "HSE06-D3(BJ)": [9.7, 11.5, 12.7], "spread": [4.9, 4.0, null]}}}, "fastest_reaction_by_r²SCAN+rVV10_at_250_C": {"equation": "O–H* + Ru(PhEt)(Et-chd) → O–Ru(PhEt)(Et-chd·H)*", "doubts": ["Some of these results are doubtful; see the notes after them."], "sort": "addition of the face's O–H to its Et-chd ligand and its Ru", "lengths_at_its_top_Å": {"O–H, parting": 1.45, "H–C, forming": 1.3, "Ru–O, forming": 2.83}, "reaction_energy_eV": {"r²SCAN+rVV10": 0.12, "rev-vdW-DF2": 0.29, "optB88-vdW": -0.38, "HSE06-D3(BJ)": 0.29, "spread": "0.67 eV (558%)"}, "vibrations": "estimated", "log10_prefactor_per_second_at_250_C": 13.0, "notes_on_the_results": {"doubts": ["By r²SCAN+rVV10 at 250 °C its product mostly falls back, so its rate rests on the assumed further step, and would be higher if that is quicker.", "Its saddle wasn't followed down to the reactants and the products."]}}, "notes_on_the_results": {"doubts": ["The bound precursor comes within 2.7 Å of its periodic image, so its energy includes that contact."]}}}, "comparison": {"about": "These are calculated steps on ideal slabs, and no forecast of whether or where a film grows, even where the methods agree. A rule that we built on such steps called 22 of 50 published cases of selective deposition rightly (44%), where always saying “no selectivity” gets 25. What follows comes from the same states as the rates above. The precursor's uptake is how often an empty site gains it for at least a second. Where the bound molecule stays that long, every collision is assumed to count, less any that a calculated saddle before that state turns back. Otherwise it's the collisions times the chance of its likeliest reaction that leaves its central atom there. It has a range where a product can fall back or carry that atom off, or where the whole molecule, if it ignored its neighbours, would fill most sites but leaves within a second, as the further step that uses that state up takes a second or no time. Where r²SCAN+rVV10 has a by-product leave within that second, its calculated exit is the further step, and gives no range. By our own criterion the inhibitor stays where a lone molecule takes the layer's form within 100 s at 100 Pa, and then can't return to the gas within a second. A form that loses an H to a metal, or an acidic one to a bare metallic nitride's N or a metal's adsorbed O (whose hop to the metal is assumed), stays instead unless it's over 0.2 eV uphill in free energy, with that H adsorbed or gone as H₂ at 0.1 Pa, and always where we lack the H's energy. The layer is then taken to be complete, unless heat removes one of its molecules, or takes one over the top of a scission on a metal (other than a β hydrogen's), within a second, which may only thin it, and the precursor then has no rate. Nor has it where a form that wouldn't last crosses such a top, or loses one of two fragments other than H, sooner than it returns to the gas. Otherwise, where no form stays the surface is taken to be clean, though a few molecules may still break there, and where only another form does, whose layer wasn't calculated, the precursor has no rate. A layer is full by our own cut-off on what a further molecule gains, and a missing molecule's site is as it was before the inhibitor came. Further bonds, cross-links and reactions of a molecule's leftover ligands are left out, and only a few sorts of loss were searched. A form that has given off a by-product is assumed not to return, though on a hydroxylated oxide it might, by taking a neighbouring OH's proton.", "the_inhibitor's_fate": {"TiN(100)": {"note": "These leave out a possible way of decomposing, which wasn't searched.", "r²SCAN+rVV10": ["stays", "stays", "stays"], "rev-vdW-DF2": ["stays", "stays", "stays"], "optB88-vdW": ["stays", "stays", "stays"]}, "SiO₂": {"r²SCAN+rVV10": ["is thinned by heat", "is thinned by heat", "is thinned by heat"], "rev-vdW-DF2": ["is thinned by heat", "is thinned by heat", "is thinned by heat"], "optB88-vdW": ["is thinned by heat", "is thinned by heat", "is thinned by heat"], "HSE06-D3(BJ)": ["stays", "is thinned by heat", "is thinned by heat"], "ωB97M-V": ["is thinned by heat", "is thinned by heat", "is thinned by heat"]}}, "log10_of_the_precursor's_uptake_on_TiN(100)_over_that_on_SiO₂": {"without the inhibitor": {"r²SCAN+rVV10": ["-7.2 to -2.9", "-6.6 to 0.6", "-5.7 to 1.9"], "rev-vdW-DF2": ["-10.2 to -4.1", "-8.2 to -0.4", "-6.7 to 0.4"], "optB88-vdW": ["-4.9 to 0.9", "-5.7 to -1.1", "-5.6 to 0.3"], "spread": [5.3, 2.5, 1.6]}}, "at_250_C": {"the inhibitor": "By r²SCAN+rVV10, on TiN(100) the inhibitor stays, and on SiO₂ it is thinned by heat. On TiN(100) the layer's form lasts only if the H that it loses is carried off. On TiN(100) the layer may decompose far sooner than calculated, by a scission that wasn't searched. On SiO₂ heat removes a better-held molecule of the layer in about 10^-3 s (C₂H₃O₂* + H* → AcOH, +1.6 eV), but that uses up the acidic H, and so only thins it. What that leaves can differ from the calculated gap.", "without the inhibitor": "By r²SCAN+rVV10, on TiN(100) the precursor is taken up by reacting (Ru(PhEt)(Et-chd) → Ru(PhEt)* + Et-chd*), at about 10^-3 s⁻¹. On TiN(100) that reaction may have an easier way than the one that is given, so the rate may be too low. On TiN(100) a reaction whose path wasn't found could be faster. On SiO₂ the precursor is taken up by reacting (O–H* + Ru(PhEt)(Et-chd) → O–Ru(PhEt)(Et-chd·H)*), at very roughly 10^-3 s⁻¹, or at very roughly 10^4 s⁻¹ if that product, which can fall back, is used up at once. On SiO₂ the top is approximate, so the rate is rough. On SiO₂ part of that reaction's way has no calculated top, so the rate may be too high. On SiO₂ that reaction may have an easier way than the one that is given, so the rate may be too low. Its calculated uptake is left undecided between the two by r²SCAN+rVV10 and rev-vdW-DF2, but at least tenfold faster on SiO₂ by optB88-vdW."}}}